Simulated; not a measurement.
{"formula": "Pd3CuGe2", "space_group": "Ibam", "property": "relaxed structure and formation energy", "method": {"name": "r²SCAN", "program": "dft", "known_error": "On alloys and other crystals with few anions or none in our tests, it missed measured formation enthalpies by 0.05 eV per atom and volumes by 1.5% on average. Its competing phases and elements may have used any of our builds. Put on one zero, their energies agreed within 0.13 meV per atom in nine of ten, but about one magnetic run in fifty ended in another state."}, "notes": ["A learned potential took the relaxation's first steps, and DFT finished it. No distortion of lower symmetry was looked for, except any that an order of spins or orbitals brings, so the crystal may be unstable against one.", "The hull is built from a list of measured and predicted phases of these elements, in the same method. Most of those were relaxed by a learned potential and then loosely by DFT, which in a few left the potential's cell as it was.", "In our tests the cohesive energies of 22 transition metals missed by 0.4 eV per atom on average, and a compound carries its elements' errors in proportion.", "The states at the Fermi level are averaged over about 0.1 eV.", "A label such as Pd1 counts that element's sites, in the structure's order.", "The formation energy is relative to fcc Pd (ferromagnetic in r²SCAN, unlike the real metal; the moments lower that metal by about 10 meV per Pd atom), fcc Cu and diamond Ge.", "Our list of phases has no other structure of this formula, so none was compared."], "values": {"formation_energy_eV_per_atom": -0.317, "energy_above_hull_meV_per_atom": 83, "cohesive_energy_eV_per_atom": 4.31, "band_gap_eV": 0.0, "states_at_fermi_level_per_eV_per_atom": 0.49, "unenhanced_sommerfeld_coefficient_mJ_per_K2_per_mol_of_atoms": 1.17, "density_g_per_cm3": 9.79, "volume_Å3_per_atom": 14.92, "magnetic_order": "none", "dimensions_of_bonding": 3, "is_polar": false, "nearest_neighbours_Å": {"Pd–Ge": 2.43, "Cu–Ge": 2.53}, "neighbours": {"Pd1": "4 Ge at 2.53 Å, 2 Cu at 2.58 Å and 6 Pd (2 at 2.70 and 4 at 2.98 Å) [cuboctahedron]", "Pd2": "5 Ge at 2.43 to 2.77 Å, 2 Cu at 2.92 Å and 2 Pd at 2.98 Å", "Cu": "4 Ge at 2.53 Å, 6 Pd (2 at 2.58 and 4 at 2.92 Å) and 2 Cu at 2.70 Å [cuboctahedron]", "Ge": "7 Pd at 2.43 to 2.77 Å and 2 Cu at 2.53 Å"}, "shortest_distances_of_other_pairs_Å": {"Ge–Ge": 3.73}, "lowest_mixture_of_other_formulas": [{"formula": "Pd2Ge", "space_group": "P-62m", "share_of_atoms": 0.5, "formation_energy_eV_per_atom": -0.522, "structure_is_from": "the Materials Project"}, {"formula": "PdGe", "space_group": "Pnma", "share_of_atoms": 0.333, "formation_energy_eV_per_atom": -0.418, "structure_is_from": "the Materials Project"}, {"formula": "Cu", "share_of_atoms": 0.167}], "energy_above_that_mixture_meV_per_atom": 83}, "structure": {"cell": {"a": 5.162, "b": 12.833, "c": 5.406}, "sites": [["Pd", "4a", 0, 0, 0.25], ["Pd", "8j", 0.2372, 0.3221, 0], ["Cu", "4b", 0.5, 0, 0.25], ["Ge", "8j", 0.2486, 0.1328, 0]], "relaxed_in": "r²SCAN", "before_relaxation": {"source": "a calculated one from the Alexandria database", "space_group": "Ibam", "cell": {"a": 5.236, "b": 13.047, "c": 5.41}, "sites": [["Pd", "4a", 0, 0, 0.25], ["Pd", "8j", 0.2336, 0.3225, 0], ["Cu", "4b", 0.5, 0, 0.25], ["Ge", "8j", 0.2449, 0.134, 0]]}}, "notes_on_the_results": {"notes": ["No lower state came from starting with parallel spins."]}, "run_times": {"relaxation_and_ground_state": ["The learned potential PET-MAD, first guess at the structure, which DFT may not use (12 atoms): 10 s on 4 vCPUs (AMD EPYC).", "r²SCAN single point, 5 runs (12 atoms): from 15 s (200 k-points, light settings) to 37 s (480 k-points) on 4 vCPUs (Intel Xeon), summing to 2.0 min.", "r²SCAN relaxation (12 atoms, 200 k-points, 8 steps): 17 s on 16 vCPUs (Intel Xeon).", "r²SCAN single point with band energies (12 atoms, 243 k-points, bands at 220 k-points): 15 s on 16 vCPUs (AMD EPYC).", "Together these used 17 vCPU-minutes."]}}